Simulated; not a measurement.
{"material": "amorphous SiO₂/largely crystalline HfO₂ with an oxide layer of 50% La and 50% Zr", "family": "dipole layers between amorphous silica and largely crystalline hafnia", "design": {"dopant": "Zr", "codopant": "La", "share": 50}, "added_cations_1e14_per_cm2": {"La": 3.63, "Zr": 3.63}, "method": "Learned potentials made this structure. NEP89 quenched the two films, and PET-MAD relaxed them, and then, with every mass set to 25 u, melted the middle of the stack at 5000 K, held it at 3200 K for 4.5 ps, cooled it to 1400 K in 9 ps and then to 100 K, and relaxed it. r²SCAN at 500 eV (PAW, Γ point, dipole correction) then relaxed it for up to 12 steps, towards 0.12 eV/Å. Atoms tagged 0 stayed where the potentials put them, and those tagged 2 moved as one body. The undoped stacks' and crystalline oxides' values were calculated beforehand in the DFT code, with the same PAW files. A threshold shift is the vacuum step of a blank, which is the same stack with a layer of HfO₂, less this stack's.", "check_against_measurements": "This method missed its check: for six elements, differences between mean shifts were 0.32 V off, where 0.25 was allowed and predicting no change gives 0.44. That supports a large change's direction, and not its size. The other quantities are unchecked. No measured shift was compared for Zr.", "limits": "There is no silicon channel, gate metal or fixed charge, and the layer was put at the interface by hand. The potentials have no explicit long-range electrostatics. PET-MAD's energies favour large dipoles more than r²SCAN's do, so it probably exaggerates differences between layers. The slab's free faces can set its gap. The melt's height is fixed by an assumed volume for each oxide, which the added thickness mostly repeats.", "note": "This is one small glass. Its step scatters from glass to glass by 0.6 to 1.2 V, depending on the layer, so only the mean of many is a prediction. A state's shares are as the DFT code divides it among the atoms, and another division would give other shares.", "zero_of_the_shifts": "The blank only adds HfO₂ to HfO₂, which should shift nothing, yet its vacuum step lies 0.26 ± 0.05 V from that of the stack with no layer, for an unknown cause. So the zero of these shifts is unsure by about that much, and those from the blank were mostly more negative than the measured ones.", "threshold_shift_of_all_cells_V": {"mean": -0.437, "standard_error": 0.067, "cells": 128, "mean_from_the_stack_with_no_layer": -0.173}, "r2SCAN": {"vacuum_step_hafnia_less_silica_eV": -0.929, "slab_gap_eV": 4.221, "highest_filled_state_shares": {"Si": 0.0, "O": 0.95, "Hf": 0.05, "La": 0.0, "Zr": 0.0}, "lowest_empty_state_shares": {"Si": 0.0, "O": 0.33, "Hf": 0.18, "La": 0.37, "Zr": 0.12}, "threshold_shift_V": 0.077, "largest_force_left_eV_per_angstrom": 1.163, "dopants": {"La": {"effective_coordination_number": 4.74, "oxygen_bond_angstrom": 2.403, "share_of_its_oxygens_on_Si": 0.56, "share_of_its_oxygens_on_Hf": 0.25}, "Zr": {"effective_coordination_number": 5.12, "oxygen_bond_angstrom": 2.069, "share_of_its_oxygens_on_Si": 0.26, "share_of_its_oxygens_on_Hf": 0.53}}, "Si_O_Si_bridges": 43, "oxygens_on_one_Si": 10, "O_O_bonds": 0}, "structure_from_the_learned_potentials": {"cell_angstrom": [10.5, 10.5, 29.0], "elements": "Si O Si O O O O O O Si O O O O Si Si O Si O Si O O O O Si O Si Si O O Si O O Si Si Si O O O Si O Si O O O Si Si Si Si O O O O O O O O O O O Si Si O O Si O O Si O O O O O O O Hf Hf O O Hf O O O Hf O O Hf O Hf O O Hf O Hf O O Hf Hf O O Hf O O Hf O O O O Hf Hf Hf O O O O O Hf O Hf O O O O O O O O Hf Hf O O O Hf Hf Hf O O O O O O Hf Hf O La O O O O O Zr O O O Zr O Zr O La O O La O O Zr La", "tags": "0001010000110101000111100111100111110110010100100001100100011101111000111121211111212121212121111122121121212222111221222221121112212212122212221111111111111111111111", "positions_angstrom": [[9.522, 5.212, 6.332], [1.116, 10.161, 7.543], [8.882, 2.516, 6.325], [6.349, 7.651, 11.563], [2.77, 6.05, 5.5], [8.02, 5.783, 12.026], [8.828, 3.955, 5.548], [6.67, 3.954, 8.898], [2.35, 8.626, 5.618], [1.227, 9.735, 5.953], [0.195, 5.291, 11.731], [8.852, 8.256, 12.296], [7.623, 1.512, 6.058], [4.088, 8.069, 10.124], [9.323, 7.994, 6.272], [3.45, 4.539, 9.066], [2.025, 3.406, 5.237], [4.542, 7.228, 8.783], [2.175, 1.933, 7.288], [4.063, 2.975, 13.191], [8.129, 0.573, 10.5], [0.098, 1.174, 9.137], [9.044, 3.704, 12.95], [5.944, 7.46, 7.964], [6.15, 8.318, 6.584], [4.095, 4.441, 12.589], [7.88, 7.32, 11.418], [9.815, 7.821, 9.344], [2.798, 0.86, 9.594], [8.635, 5.38, 7.7], [1.447, 2.0, 5.831], [5.208, 0.119, 10.703], [6.313, 2.347, 10.804], [3.649, 0.578, 10.982], [6.184, 3.798, 15.271], [9.183, 4.673, 11.672], [1.71, 0.561, 5.11], [4.22, 3.157, 9.405], [3.953, 8.145, 13.026], [3.375, 7.465, 6.068], [9.518, 6.581, 5.49], [6.658, 0.803, 11.213], [7.717, 8.217, 6.164], [4.544, 5.703, 9.296], [3.365, 7.484, 7.693], [2.111, 4.739, 6.214], [1.308, 5.986, 10.799], [8.258, 4.146, 8.675], [6.875, 0.624, 7.224], [3.033, 4.495, 7.509], [9.944, 7.774, 7.778], [3.733, 1.776, 12.092], [8.428, 8.73, 20.054], [5.924, 9.937, 6.677], [8.842, 2.826, 7.923], [9.913, 9.356, 9.816], [4.935, 7.755, 5.613], [0.576, 4.932, 6.712], [10.242, 9.147, 5.584], [0.567, 6.914, 9.734], [9.211, 0.24, 9.308], [5.77, 2.709, 9.32], [5.98, 1.523, 8.217], [8.424, 7.22, 9.891], [3.295, 8.271, 11.554], [8.957, 4.173, 10.144], [3.102, 2.719, 14.462], [1.67, 0.915, 8.44], [10.326, 1.927, 5.954], [8.086, 10.448, 8.07], [2.186, 4.849, 10.037], [2.166, 7.079, 11.648], [3.74, 8.763, 17.785], [1.046, 8.454, 15.38], [1.483, 4.514, 23.885], [0.018, 1.511, 16.171], [8.488, 5.959, 22.355], [9.821, 1.126, 18.014], [8.452, 6.197, 20.029], [10.377, 7.728, 19.717], [10.298, 3.793, 18.287], [1.432, 1.022, 20.213], [6.731, 2.124, 21.88], [10.28, 2.266, 19.783], [1.476, 2.071, 23.823], [1.865, 0.901, 16.025], [3.232, 3.367, 23.462], [1.486, 6.204, 20.247], [6.733, 3.374, 23.466], [1.52, 3.504, 20.116], [4.986, 9.765, 23.882], [3.12, 2.177, 19.786], [10.23, 7.366, 21.864], [3.262, 7.658, 19.621], [8.511, 0.906, 20.224], [10.443, 3.354, 15.59], [8.437, 10.13, 18.615], [5.042, 10.217, 18.468], [6.736, 10.094, 22.069], [8.489, 9.771, 23.88], [6.738, 2.348, 19.77], [3.236, 4.838, 22.07], [5.377, 7.734, 15.277], [6.676, 7.554, 19.76], [10.232, 10.093, 22.058], [3.22, 6.08, 18.259], [3.231, 2.116, 21.874], [6.783, 0.933, 18.234], [4.986, 0.708, 22.36], [10.236, 8.62, 23.448], [1.484, 0.705, 22.347], [10.224, 2.12, 21.868], [8.479, 8.318, 15.5], [3.544, 1.036, 18.181], [6.812, 3.871, 18.356], [8.484, 2.078, 23.831], [4.986, 5.956, 22.359], [4.858, 3.415, 19.842], [3.237, 8.619, 23.452], [6.746, 7.372, 21.873], [3.239, 7.365, 21.869], [3.238, 10.09, 22.061], [4.98, 4.517, 23.89], [0.153, 6.366, 18.119], [6.823, 8.878, 17.896], [1.485, 7.323, 23.818], [5.024, 0.921, 20.219], [1.532, 4.891, 18.695], [8.555, 4.84, 18.562], [8.495, 7.328, 23.83], [6.735, 4.844, 22.076], [9.391, 0.496, 14.941], [8.484, 0.712, 22.353], [1.485, 5.951, 22.351], [4.907, 4.824, 18.438], [4.979, 2.074, 23.836], [8.531, 3.385, 20.058], [4.991, 7.324, 23.828], [8.485, 4.522, 23.887], [10.234, 4.838, 22.066], [5.03, 6.165, 20.185], [6.741, 8.621, 23.458], [10.231, 3.368, 23.458], [1.487, 9.765, 23.873], [10.159, 9.182, 13.637], [6.705, 5.295, 14.86], [5.019, 3.836, 16.412], [2.956, 3.502, 17.95], [5.588, 2.85, 14.021], [4.797, 0.507, 15.982], [10.137, 7.358, 16.342], [7.568, 3.0, 15.6], [10.126, 6.192, 14.662], [6.325, 6.36, 18.063], [9.099, 4.53, 14.808], [8.531, 5.78, 16.681], [6.926, 7.278, 16.319], [9.807, 8.772, 17.933], [3.373, 9.029, 15.526], [2.754, 9.825, 11.58], [6.858, 0.485, 12.767], [6.968, 0.764, 14.898], [5.046, 8.771, 19.948], [1.57, 8.681, 19.713], [3.498, 2.098, 16.333], [5.356, 6.313, 13.053]]}, "structure_after_r2SCAN": {"cell_angstrom": [10.5, 10.5, 29.0], "elements": "Si O Si O O O O O O Si O O O O Si Si O Si O Si O O O O Si O Si Si O O Si O O Si Si Si O O O Si O Si O O O Si Si Si Si O O O O O O O O O O O Si Si O O Si O O Si O O O O O O O Hf Hf O O Hf O O O Hf O O Hf O Hf O O Hf O Hf O O Hf Hf O O Hf O O Hf O O O O Hf Hf Hf O O O O O Hf O Hf O O O O O O O O Hf Hf O O O Hf Hf Hf O O O O O O Hf Hf O La O O O O O Zr O O O Zr O Zr O La O O La O O Zr La", "tags": "0001010000110101000111100111100111110110010100100001100100011101111000111121211111212121212121111122121121212222111221222221121112212212122212221111111111111111111111", "positions_angstrom": [[9.522, 5.212, 6.332], [1.116, 10.161, 7.543], [8.882, 2.516, 6.325], [6.634, 7.487, 12.078], [2.77, 6.05, 5.5], [8.242, 5.582, 12.168], [8.828, 3.955, 5.548], [6.67, 3.954, 8.898], [2.35, 8.626, 5.618], [1.227, 9.735, 5.953], [0.271, 5.344, 11.708], [9.177, 8.076, 12.59], [7.623, 1.512, 6.058], [4.324, 7.986, 10.189], [9.323, 7.994, 6.272], [3.459, 4.512, 9.043], [2.025, 3.406, 5.237], [4.542, 7.228, 8.783], [2.175, 1.933, 7.288], [4.037, 2.492, 13.276], [8.165, 0.875, 10.332], [0.135, 1.226, 9.1], [9.322, 3.18, 12.49], [5.944, 7.46, 7.964], [6.15, 8.318, 6.584], [3.953, 4.068, 13.009], [8.143, 7.193, 11.712], [9.83, 7.864, 9.364], [2.776, 0.616, 9.582], [8.635, 5.38, 7.7], [1.447, 2.0, 5.831], [5.259, 0.118, 10.597], [6.238, 2.382, 10.84], [3.678, 0.383, 10.947], [6.632, 2.456, 14.82], [9.362, 4.509, 11.609], [1.71, 0.561, 5.11], [4.201, 3.125, 9.376], [4.188, 7.564, 13.062], [3.375, 7.465, 6.068], [9.518, 6.581, 5.49], [6.707, 0.827, 11.104], [7.717, 8.217, 6.164], [4.537, 5.686, 9.277], [3.365, 7.484, 7.693], [2.111, 4.739, 6.214], [1.359, 5.988, 10.726], [8.258, 4.146, 8.675], [6.875, 0.624, 7.224], [3.033, 4.495, 7.509], [9.944, 7.774, 7.778], [3.53, 1.621, 11.964], [9.203, 6.786, 19.842], [5.924, 9.937, 6.677], [8.842, 2.826, 7.923], [9.867, 9.413, 9.796], [4.935, 7.755, 5.613], [0.576, 4.932, 6.712], [10.242, 9.147, 5.584], [0.659, 7.036, 9.74], [9.234, 0.32, 9.261], [5.76, 2.7, 9.32], [5.98, 1.523, 8.217], [8.557, 7.208, 10.123], [3.588, 8.017, 11.647], [9.06, 4.248, 10.047], [3.366, 1.86, 14.623], [1.67, 0.915, 8.44], [10.326, 1.927, 5.954], [8.086, 10.448, 8.07], [2.182, 4.82, 9.987], [2.268, 7.002, 11.623], [4.491, 6.917, 17.718], [1.659, 6.973, 15.204], [2.262, 2.525, 23.633], [0.668, 0.143, 16.105], [9.268, 3.97, 22.103], [10.579, -0.803, 17.833], [9.22, 4.233, 19.719], [11.134, 5.772, 19.487], [11.135, 1.736, 17.762], [2.26, -0.937, 19.934], [7.511, 0.134, 21.627], [11.092, 0.291, 19.528], [2.256, 0.081, 23.57], [2.465, -0.571, 15.694], [4.011, 1.377, 23.21], [2.201, 4.212, 19.99], [7.512, 1.384, 23.214], [2.256, 1.554, 19.778], [5.766, 7.775, 23.63], [3.916, 0.228, 19.479], [11.009, 5.377, 21.612], [4.038, 5.734, 19.431], [9.28, -1.032, 20.0], [10.855, 1.72, 14.991], [9.221, 8.209, 18.393], [5.859, 8.285, 18.415], [7.516, 8.104, 21.816], [9.268, 7.782, 23.628], [7.565, 0.477, 19.51], [4.016, 2.848, 21.818], [6.067, 6.578, 15.085], [7.459, 5.621, 19.542], [11.012, 8.103, 21.806], [3.975, 4.177, 18.052], [4.01, 0.127, 21.622], [7.542, -0.942, 18.03], [5.766, -1.282, 22.108], [11.016, 6.631, 23.196], [2.263, -1.285, 22.095], [11.004, 0.131, 21.616], [9.106, 6.601, 15.522], [4.438, -0.846, 17.764], [7.631, 2.019, 18.094], [9.264, 0.089, 23.579], [5.766, 3.966, 22.106], [5.68, 1.453, 19.575], [4.017, 6.629, 23.2], [7.526, 5.382, 21.621], [4.019, 5.375, 21.617], [4.018, 8.1, 21.809], [5.76, 2.527, 23.638], [0.853, 4.423, 17.819], [7.531, 7.024, 17.823], [2.265, 5.334, 23.565], [5.74, -1.008, 20.0], [2.296, 3.011, 18.398], [9.409, 2.932, 18.209], [9.275, 5.338, 23.578], [7.515, 2.854, 21.824], [10.083, -0.998, 14.943], [9.263, -1.278, 22.101], [2.265, 3.961, 22.099], [5.701, 2.949, 18.229], [5.758, 0.084, 23.583], [9.401, 1.477, 19.713], [5.771, 5.335, 23.576], [9.265, 2.532, 23.634], [11.014, 2.848, 21.814], [5.815, 4.201, 19.965], [7.521, 6.632, 23.206], [11.011, 1.378, 23.206], [2.266, 7.775, 23.62], [11.248, 8.127, 13.502], [7.134, 4.034, 14.695], [5.731, 2.241, 16.191], [3.766, 1.629, 17.771], [5.659, 2.144, 13.543], [5.403, -0.794, 15.244], [10.82, 5.669, 16.083], [7.946, 1.503, 14.818], [10.911, 4.521, 14.501], [6.982, 4.551, 17.799], [9.585, 3.063, 14.514], [9.169, 4.011, 16.424], [7.514, 5.586, 16.095], [10.667, 6.916, 17.816], [3.917, 7.75, 15.616], [3.024, 9.554, 11.71], [7.078, 0.128, 12.466], [7.598, -1.006, 14.294], [5.822, 6.816, 19.853], [2.337, 6.706, 19.585], [4.207, 0.604, 15.985], [5.712, 5.526, 13.029]]}, "run_times": ["melt and quench of 2 cells with the learned potential PET-MAD, 64 runs (166 atoms): 2,901 to 5,282 s each on 4 vCPUs (AMD EPYC, Intel Xeon).", "r²SCAN relaxation, 128 runs (166 atoms): 140 to 1,942 s each on 16 vCPUs (AMD EPYC, Intel Xeon).", "HSE06 single point, 4 runs (166 atoms): 425 to 568 s each on 16 vCPUs (AMD EPYC)."]}